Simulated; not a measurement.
{"film": "amorphous In–Ga–Zn oxide (In:Ga:Zn = 1:1:2)", "defect": "one H in an oxygen vacancy", "method": "Plane-wave PAW DFT in VASP 6.6.1, with the potentials In_d, Ga_d_GW, Zn, O and H, at 450 eV, in a periodic amorphous cell of about 72 metal atoms, made self-consistent at the one k-point (¼, ¼, ¼). Each run begins with a rough one in PBEsol, which in a charged cell gives a BRMIX warning, as it starts from neutral atoms. Every run is a single point at a structure that r²SCAN relaxed in our DFT code, in a cell that a learned potential had quenched. A defect's structure is a minimum from a search about one site. It needn't be the lowest there, nor its charge the stable one. The cell has one defect for about 100 O, and a uniform background cancels any charge. Its O are matched to the perfect film's by the least movement, which also names any vacant site, and a distance from the defect is from the nearest of that site and its H. r²SCAN and LAK are meta-GGAs, and HSE06 is a screened hybrid. A quadrupole coupling, as NMR sees it, is C_Q = eQV_zz/h, where V_zz is the largest principal value in size of the electric field gradient at the nucleus, with the atoms at rest and no spin. η is that tensor's asymmetry, from 0 to 1, and near 1 the sign of C_Q means little. Q is 2.85783 for ²H, −25.58 for ¹⁷O, 772 for ¹¹⁵In, 107 for ⁷¹Ga and 122 for ⁶⁷Zn, in mb (Pyykkö, Mol. Phys. 116, 1328, 2018), the last good to 8%. The cores are frozen, so their polarisation is left out. The atoms described are any H, any hydroxyl's O, the nearest metal to any H on metal and, where electrons are trapped, the nearby metal or pair of metals whose spheres gain most s electrons in r²SCAN. Beside an H, those must also match the metals that hold the electrons in our DFT code. If that leaves no O or no metal, the most changed one is added, which is that within 4 Å whose 1s level the defect moves most, up or down. In, Ga and Zn count as bonded to O within 2.65, 2.35 and 2.5 Å, and to H within 2.45, 2.2 and 2.25, and H to O within 1.3.", "film's_making": "The film is modelled by 8 cubic, periodic and stoichiometric cells of 162 atoms, with no surface and no hydrogen of their own. A learned potential cooled each from a melt, at 30 K/ps from 1,900 to 700 K, at no pressure. Most compositions were cooled more slowly, but those like this one then tend to crystallise. r²SCAN relaxed the cells to zero pressure, though a cube keeps a shear stress of about 1 GPa, and aged them: it put a vacancy (neutral, and +2) or a proton at each O, or a hydride beside each metal atom, relaxed, undid that and relaxed again, and kept any form that was over 0.04 eV lower with no O–O or metal–metal bond. A wider search can still find lower ones. A sputtered or ALD film isn't made so, and its structure may differ.", "known_errors": "Against PySCF's r²SCAN with all electrons in 11 small molecules, the gradients at In, Ga and Zn were on average 10 to 12% too small with the usual potentials, and 2 to 4% with semicore ones, which free the next s and p shells. With either they were about 4% too small at O, and 3% too large at H. In four cells of amorphous InGaZnO₄, semicore potentials raised In's by 10%, Ga's by 9% and Zn's by 4%. No value here is corrected for that. In five defects' cells with the usual potentials, a cutoff of 600 eV or four k-points moved an element's in r²SCAN by under 1% on average. No larger cell was tried, and no second code has repeated a film.", "lab_check": "Against seven measured couplings of Zn, Ga and O in crystalline oxides and hydroxides, r²SCAN's median miss was 20%, which misses our bar of 15%, LAK's 20% and HSE06's 18%. r²SCAN's were 20 to 26% too small at three Ga, 43% at the one Zn, and up to 17% too large at three O. With semicore potentials, which we tried afterwards, its median miss was 18%. We found none at In or H, or in a film.", "series": "Quadrupole couplings: single H atoms in oxygen vacancies in amorphous In–Ga–Zn oxide (In:Ga:Zn = 1:1:2)", "cell": {"name": "cell 7, site 139, from a later search", "atoms_with_no_defect": "In18 Ga18 Zn36 O90", "side_Å": 12.91, "film's_density_g/cm³": 5.67}, "charge": "−1", "hydrogen_is": "H on metal", "metals_about_the_vacant_site_in_the_perfect_film": "GaZn3", "atoms_within_4_Å_of_the_defect_or_described_below,_by_their_numbers_in_this_cell,_xyz_in_Å": "the vacant site: -0.01 0.17 2.10; H 161: 0.00 0.00 0.00; Ga 34: -0.27 -0.98 3.04; Zn 65: -1.40 0.55 0.72; Zn 54: 1.49 0.14 1.34; Zn 69: -0.04 1.44 3.39; Zn 56: 0.27 1.40 -1.20; O 78: -1.21 2.23 1.86; O 94: 1.90 -1.55 0.24; O 113: 1.60 1.96 0.31; O 117: -1.73 1.65 -0.90; O 156: 0.66 -0.13 -2.57; Zn 64: 0.34 -2.79 0.34; O 95: -2.10 -0.92 3.70; O 110: -0.30 -2.68 2.17; O 98: 0.96 -1.47 4.36; O 114: -2.70 -0.88 0.88; O 126: 1.10 2.93 3.10; O 144: 3.12 0.23 2.47; In 15: 2.30 -1.31 -1.84; O 119: -0.62 0.88 5.25; Zn 40: 0.45 3.36 1.33; O 136: -0.82 -3.03 -1.17; Zn 63: -2.35 0.57 -2.39; Ga 20: -3.19 -1.70 2.47; O 130: 0.51 3.17 -2.11; Ga 26: -2.94 2.76 2.22; In 17: -0.44 -2.17 -3.25; O 152: 3.67 0.62 -1.28", "about_this_form": ["In r²SCAN this form's highest filled level lies over the conduction edge or within 0.3 eV of it, so in a larger cell the band may take its electrons.", "Its H is bonded as at charge +1, and metals nearby trap the two further electrons. Except in Ga-rich films with no In, such forms nearly always lie over their site's form at +1 in HSE06, even with the Fermi level at the conduction edge."], "nuclei": [{"nucleus": "²H of atom 161", "is": "an H on metal", "neighbours_(and_how_many_O_each_metal_has)": "Zn at 1.67 Å (3 O), Zn at 1.87 Å (4 O), Zn at 2.01 Å (3 O); nearest O at 2.46 and 2.55 Å", "C_Q_MHz": {"r²SCAN": 0.032, "LAK": 0.033, "HSE06": 0.032}, "η": {"r²SCAN": 0.71, "LAK": 0.72, "HSE06": 0.74}}, {"nucleus": "¹⁷O of atom 98", "is": "the most changed O within 4 Å", "neighbours_(and_how_many_O_each_metal_has)": "Ga at 1.87 Å (3 O), Zn at 1.90 Å (4 O), In at 2.06 Å (6 O)", "from_the_defect_Å": 2.95, "in_the_perfect_film": "Ga at 1.82 Å (4 O), Zn at 1.90 Å (4 O), In at 2.10 Å (6 O)", "moved_from_there_Å": 0.05, "in_the_perfect_film_in_r²SCAN": {"C_Q_MHz": 4.42, "η": 0.2}, "C_Q_MHz": {"r²SCAN": 4.17, "LAK": 3.88, "HSE06": 4.36}, "η": {"r²SCAN": 0.3, "LAK": 0.28, "HSE06": 0.33}}, {"nucleus": "⁶⁷Zn of atom 65", "is": "the nearest metal to an H on metal", "neighbours": "O at 1.94, 1.99 and 2.03 Å; H at 1.67 Å; nearest metal Zn at 2.69 Å", "from_the_defect_Å": 1.67, "in_the_perfect_film": "O at 1.90, 1.96, 1.97 and 2.07 Å; nearest metal Ga at 2.97 Å", "moved_from_there_Å": 0.28, "in_the_perfect_film_in_r²SCAN": {"C_Q_MHz": 30.9, "η": 0.3}, "C_Q_MHz": {"r²SCAN": 10.8, "LAK": 11.0, "HSE06": 10.8}, "η": {"r²SCAN": 0.81, "LAK": 0.77, "HSE06": 0.81}}, {"nucleus": "⁷¹Ga of atom 34", "is": "a metal with a share of the trapped electrons", "neighbours": "O at 1.87, 1.91 and 1.94 Å; nearest metal Zn at 2.46 Å", "from_the_defect_Å": 1.51, "in_the_perfect_film": "O at 1.82, 1.83, 1.85 and 1.86 Å; nearest metal In at 2.91 Å", "moved_from_there_Å": 0.36, "s_electrons_gained_in_r²SCAN": 0.1, "in_the_perfect_film_in_r²SCAN": {"C_Q_MHz": -9.9, "η": 0.68}, "C_Q_MHz": {"r²SCAN": -18.3, "LAK": -19.6, "HSE06": -19.5}, "η": {"r²SCAN": 0.96, "LAK": 0.89, "HSE06": 0.93}}, {"nucleus": "⁶⁷Zn of atom 69", "is": "a metal with a share of the trapped electrons", "neighbours": "O at 1.90, 2.02 and 2.09 Å; nearest metal Ga at 2.46 Å", "from_the_defect_Å": 1.81, "in_the_perfect_film": "O at 1.90, 1.97, 2.05 and 2.06 Å; nearest metal Zn at 2.86 Å", "moved_from_there_Å": 0.29, "s_electrons_gained_in_r²SCAN": 0.05, "in_the_perfect_film_in_r²SCAN": {"C_Q_MHz": 21.6, "η": 0.8}, "C_Q_MHz": {"r²SCAN": -21.2, "LAK": -21.3, "HSE06": -21.9}, "η": {"r²SCAN": 0.92, "LAK": 0.94, "HSE06": 0.92}}], "other_atoms_within_4_Å": {"columns": "the atom (and its neighbours), its distance from the defect in Å, C_Q in MHz in the perfect film in r²SCAN, the same here in r²SCAN, LAK and HSE06, and η here in r²SCAN", "rows": ["Zn 54 (3 O and 1 H, was 4 O) 1.69 -9.7 -10.4 -10.3 -10.6 0.60", "Zn 56 (4 O and 1 H, was 4 O) 1.87 10.1 -11.2 -11.7 -11.8 0.63", "O 78 (GaZn3) 2.39 -2.51 -2.61 -2.43 -2.78 0.89", "O 94 (In2Zn2) 2.46 1.77 1.89 1.81 1.92 0.61", "O 113 (GaZn3) 2.55 -2.21 -2.82 -2.69 -2.98 0.63", "O 117 (InZn3) 2.56 1.77 -2.21 -2.15 -2.36 0.81", "O 156 (In2Zn2) 2.66 1.98 1.65 1.58 1.67 0.45", "Zn 64 (4 O) 2.83 19.2 21.4 21.8 21.8 0.68", "O 95 (InGa2) 2.84 5.92 5.67 5.30 5.93 0.29", "O 110 (In2GaZn) 2.87 2.68 2.59 2.41 2.67 0.76", "O 114 (InGaZn) 2.98 3.98 4.49 4.11 4.66 0.39", "O 126 (GaZn2) 3.14 4.83 4.88 4.50 5.10 0.41", "O 144 (GaZn2) 3.16 5.19 5.60 5.19 5.77 0.17", "In 15 (6 O) 3.23 147 127 127 133 0.84", "O 119 (InGaZn2) 3.28 2.70 2.64 2.51 2.66 0.25", "Zn 40 (4 O) 3.31 -22.3 -20.5 -20.7 -21.2 0.48", "O 136 (InGaZn) 3.35 5.50 5.57 5.18 5.78 0.48", "Zn 63 (4 O) 3.40 -29.3 -29.1 -29.3 -31.0 0.33", "Ga 20 (4 O) 3.71 20.7 23.6 23.4 24.3 0.41", "O 130 (Zn4) 3.84 2.92 2.71 2.63 2.76 0.76", "Ga 26 (4 O) 3.91 13.7 14.6 14.7 15.4 0.73", "In 17 (6 O) 3.93 -246 -230 -228 -242 0.51", "O 152 (In2Ga2) 3.94 2.96 2.92 2.79 -3.02 0.98"]}, "run_times": ["r²SCAN ground state, with core levels and field gradients, in VASP, 2 runs (162 atoms): 613 to 710 s each on 16 vCPUs (AMD EPYC).", "LAK ground state, with core levels and field gradients, in VASP (162 atoms): 737 s on 16 vCPUs (Intel Xeon).", "HSE06 ground state, with core levels and field gradients, in VASP (162 atoms): 3,387 s on 16 vCPUs (AMD EPYC)."]}